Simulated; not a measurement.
{"formula": "In4Ti3Br12", "space_group": "Cm", "property": "effective masses", "method": {"name": "r²SCAN+U+rVV10 without spin–orbit coupling or phonons, as the bare bands' conductivity masses, averaged over each edge's carriers at 300 K", "program": "The DFT code and BoltzTraP2 26.3.1"}, "notes": ["A carrier's mass is the harmonic mean over directions.", "The distance to the next band is the least at one k-point, among the states within 0.1 eV of the edge.", "Spin–orbit coupling on its heavy atoms can change the masses markedly.", "The moments are held in their order, which a real crystal may have lost at 300 K. Another order, even of nearly the same energy, can halve or double a heavy mass.", "Values are capped at 50 mₑ. A heavier mass is only rough, and the interpolation's noise can make it far too light.", "These masses can depend strongly on the U, and with the same U two codes differed by a quarter in one of our tests. Real carriers in such a crystal may hop as small polarons, which are left out.", "The remaining notes are on the crystal's structure and ground state.", "In our tests on five chlorides and bromides, the gap in r²SCAN with a U was up to 1.5 eV too narrow.", "r²SCAN+U+rVV10 can choose the wrong magnetic order, or give one to a crystal that really has none.", "With a U, an order of the d orbitals can distort a crystal far more than it really does."], "caution": "Some of these results are doubtful; see the notes after them.", "values": {"electron_mass_mₑ": 12, "electron_masses_by_direction_mₑ": {"along b": 4.9, "at 7° from c": 27, "at 7° from the normal to the bc plane": "over 50"}, "electron_density_of_states_mass_mₑ": 7.3, "effective_density_of_conduction_states_at_300_K_per_cm3": 5e+20, "distance_to_the_next_conduction_band_of_its_spin_eV": 0.01, "hole_mass_mₑ": 17, "hole_masses_by_direction_mₑ": {"along b": 6.0, "at 8° from the normal to the ab plane": "over 50", "at 8° from a": "over 50"}, "hole_density_of_states_mass_mₑ": 8.2, "effective_density_of_valence_states_at_300_K_per_cm3": 5.9e+20, "distance_to_the_next_valence_band_of_its_spin_eV": 0.02}, "structure": {"cell": {"a": 12.755, "b": 7.373, "c": 13.015, "beta": 107.67}, "sites": [["In", "2a", 0, 0, 0], ["In", "2a", 0.1678, 0, 0.592], ["In", "2a", 0.3661, 0, 0.2168], ["In", "2a", 0.5978, 0, 0.8242], ["Ti", "2a", 0.6683, 0, 0.1543], ["Ti", "2a", 0.7545, 0, 0.4025], ["Ti", "2a", 0.8483, 0, 0.6638], ["Br", "2a", 0.0516, 0, 0.7786], ["Br", "2a", 0.4691, 0, 0.0314], ["Br", "2a", 0.6409, 0, 0.5419], ["Br", "2a", 0.8754, 0, 0.2713], ["Br", "4b", 0.128, 0.2511, 0.2809], ["Br", "4b", 0.2121, 0.2516, 0.0292], ["Br", "4b", 0.3056, 0.252, 0.7807], ["Br", "4b", 0.3851, 0.2557, 0.5334]], "relaxed_in": "r²SCAN+U+rVV10 (U = 1.4 eV on Ti)", "starting_structure": "a calculated one from the Materials Cloud three-dimensional crystals database, as copied in the data set Massive Atomic Diversity"}, "ground_state": {"method": "r²SCAN+U+rVV10", "program": "dft", "energy_above_hull_meV_per_atom": 3, "magnetic_order": "antiferromagnetic", "kind_of_order_is_decided_in_this_method": false}, "notes_on_the_results": {"notes": ["Electrons: 4.91 mₑ along b, 26.6 at 7° from c and 140 at 7° from the normal to the bc plane, with a harmonic mean of 12.1. Their density-of-states mass, with all bands and valleys, is 7.34 mₑ. At the edge's own wavevector, the next band of its spin lies 0.05 eV higher. Among the states within 0.1 eV of the edge, that vertical distance falls to about 0.01 eV.", "Holes: 5.96 mₑ along b, 150 at 8° from the normal to the ab plane and 310 at 8° from a, with a harmonic mean of 16.9. Their density-of-states mass, with all bands and valleys, is 8.21 mₑ. At the edge's own wavevector, the next band of its spin lies 0.07 eV lower. Among the states within 0.1 eV of the edge, that vertical distance falls to about 0.02 eV.", "The magnetic cell is twice as large as the crystal's primitive cell. That folds the bands, so the next band can be the same one, brought from another wavevector.", "The remaining notes are on the crystal's structure and ground state.", "The crystal's relaxation began in space group R-3m with 19 atoms in the primitive cell, and didn't keep that symmetry.", "The magnetic order is undecided, since the lowest states are too close to rank with confidence.", "The gap depends on the order: in r²SCAN+U+rVV10 and on the same k-points, another state, with a net moment of 2.0 μB per formula unit, has a gap that is 0.12 eV narrower."], "on_the_method": {"known_error": "We have no test on magnets or on bands as narrow as its electrons' and holes', whose masses depend strongly on the functional and the U, and whose real carriers often hop as small polarons."}}, "run_times": {"this_property": ["r²SCAN+U+rVV10 single point with band energies, 6 runs (38 atoms, 54 k-points, spin-polarised): from 86 s (bands at 20 k-points) to 8.0 min (bands at 160 k-points) on 16 vCPUs (AMD EPYC), summing to 33 min.", "BoltzTraP2, band interpolation and Boltzmann transport (38 atoms, 14 bands, 91 irreducible k-points): 5 s on 4 vCPUs (Intel Xeon).", "Together these used 8.7 vCPU-hours."]}}